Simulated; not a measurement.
{"formula": "LaSb5O12", "space_group": "R-3m", "property": "point defect", "of": {"defect": "S on O's site", "site": ["O", "18h", 0.1316, 0.8684, 0.7167]}, "method": {"name": "r²SCAN supercell at one k-point, searched from several starting structures in PBEsol, relaxed in VASP, given its energies by single points in our DFT code, corrected for its size, and set against HSE06's band edges", "program": "VASP 6.6.1 for the supercells' structures, with our DFT code for their energies, our DFT code for the band edges and the permittivity, and pydefect 0.10.1 for the correction", "known_error": "This sort of defect wasn't checked systematically, but donors' levels deeper than 0.1 eV were 0.4 eV from measured ones on average, and anion vacancies' 0.6 eV; formation energies were 0.5 eV off for Schottky and Frenkel pairs, nearly all in halides, and a like calculation of neutral oxygen vacancies was 0.8 eV off. All those tests but the oxygen vacancies' had VASP's energies for the supercells, and not our DFT code's. The cells weren't relaxed again in our DFT code, which would usually change the energies only slightly. A capture's relaxation and emission peak are more sensitive to that."}, "notes": ["The remaining notes are on the crystal's structure and ground state.", "The gap in r²SCAN is typically 20 to 30% too narrow, by our tests."], "caution": "Some of these results are doubtful; see the notes after them.", "structure": {"cell": {"a": 7.306, "c": 16.551}, "sites": [["La", "3a", 0, 0, 0], ["Sb", "6c", 0, 0, 0.3476], ["Sb", "9d", 0.5, 0, 0.5], ["O", "18h", 0.1247, 0.8753, 0.1338], ["O", "18h", 0.1316, 0.8684, 0.7167]], "relaxed_in": "r²SCAN", "starting_structure": "a measured one from the Crystallography Open Database"}, "values": {"host_band_gap_eV": 4.7, "stable_charges": [4, 0], "further_charges_may_be_stable": true, "transition_levels": [{"charges": "+4/0", "above_valence_band_eV": 1.28, "below_conduction_band_eV": 3.42}], "formation_energy_with_fermi_level_at_valence_band_top_eV": {"+4": null, "+3": -1.31, "+2": null, "+1": 0.47, "0": 1.55}, "formation_energy_with_fermi_level_in_mid_gap_eV": 1.55, "growth_for_these_energies": {"favours_the_defect": "most", "chemical_potentials_from_elements_at_0_K_eV": {"S": -0.34, "O": -2.08}, "in_equilibrium_with": ["solid Sb₂O₃ from the Materials Project", "solid La₂(SO₄)₃ (structure by analogy)", "solid La₂O₂(SO₄) from the Materials Project"]}, "capture_of_a_carrier": {"charge_before": 1, "captures": "electron", "zero_phonon_line_eV": 3.62, "relaxation_energy_eV": 0.95, "mean_phonon_energy_meV": 45, "huang_rhys_factor": null, "classical_barrier_to_nonradiative_capture_eV": null, "emission_peak_if_radiative_eV": 2.67, "emission_width_at_300_K_eV": 0.58}}, "ground_state": {"method": "r²SCAN", "program": "our DFT code", "energy_above_hull_meV_per_atom": 0, "magnetic_order": "none"}, "notes_on_the_results": {"notes": ["Charges from +4 to −2 were calculated, in a supercell of 72 atoms whose images lie 10.1 Å apart. There, at one mean-value k-point, away from Γ, VASP relaxed 24 defect structures with PBEsol, and then, with r²SCAN, the best at each charge that the defect held. A relaxation stops, often at its first step in the second functional, once it is predicted to gain under 4 meV more in the first or 8 meV in the second, and that gain is counted. One that runs out of steps may have up to 50 meV left. The size correction (after Kumagai and Oba) uses a static permittivity of 11.0 to 12.7 by axis. Of two sites it is on the one that is lowest at a charge of 0, by 0.14 eV in PBEsol. Its other charges were started only there, and on another site its levels may differ.", "Aligned by the mean electrostatic potential, HSE06's valence-band top lies 0.54 eV below r²SCAN's, and its conduction-band bottom 0.31 eV above r²SCAN's, whose gap is 3.85 eV with the supercell's settings. These values leave out spin–orbit coupling, which hardly changes the ground state's gap. Unless it is said below, a deep level stays put while those edges move, so its depth changes by that edge's shift.", "The formation energies and levels are from single points in our DFT code with r²SCAN, at the same k-point, on the structures that VASP relaxed: the perfect cell's and the defect's at charges of +4, +3, +2, +1, 0, −1 and −2. The elements' energies are our DFT code's too, as the chemical potentials are. The structures, the spins, the orbitals that decide which states count and the relaxation that follows a capture are VASP's. So are r²SCAN's own gap and band edges above, and the energy by which the perfect crystal traps a carrier, which therefore compares only roughly with the energies here.", "The level (+4/0) takes more than one electron at once, but a charge between may be stable, so a negative U isn't shown.", "At a charge of 0, it has 2 Sb at 2.40 Å, 1 La at 2.85 Å and 3 O at 2.90 Å, where O had 2 Sb at 1.98 Å, 2 O at 2.63 Å and 1 La at 2.68 Å, and lies 0.4 Å off the site. At a charge of −2, it has 2 Sb at 2.34 to 2.58 Å and 1 O at 2.75 Å, where O had 2 Sb at 1.98 Å and 1 O at 2.63 Å, and lies 0.6 Å off the site. At a charge of +4, it has 2 O at 1.58 Å, where O had 2 Sb at 1.98 Å (of which 2 Sb are now 2.68 to 2.94 Å away), and lies 1.0 Å off the site, and one Sb atom has moved 1.4 Å away from the defect's site.", "At a charge of +2 it or the atoms near it can rearrange, but the best such structure that was found didn't come out stable: it has 1 O at 1.70 Å, where O had 2 Sb at 1.98 Å (of which 2 Sb are now 2.65 Å away), and lies 0.8 Å off the site, and one Sb atom has moved 0.9 Å away from the defect's site.", "At a charge of +1 the defect can capture an electron from the conduction-band bottom, which frees 3.62 eV. The atoms then move, by 3.1 amu^½ Å in mass-weighted distance, and give 0.95 eV to phonons, so the emission peaks at 2.67 eV. Of that relaxation, 0.31 eV is the correction for the cell's size, mostly for the ions' polarisation beyond it. The motion and its forces are only those within the cell. By the forces that set off that motion, the phonons' mean energy is 45 meV. That makes the band 0.49 eV wide at half its height in the cold, and 0.58 eV at 300 K. The classical barrier to capture and the Huang–Rhys factor are too sensitive to the small forces that were left on the initial structure to be given. Any error in HSE06's gap passes into these energies. This capture is at the level (+1/0), 1.08 eV above the valence-band top and 3.62 eV below the conduction-band bottom. That isn't among the levels above, since the state at a charge of +1 misses being stable by 0.20 eV where it comes nearest. In that state, with one unpaired electron and 64% of the atoms' spin on one S, it has 2 Sb at 2.49 to 2.56 Å, 7 O at 2.83 to 3.00 Å and 1 La at 2.88 Å, where O had 2 Sb at 1.98 Å, 6 O at 2.63 to 3.04 Å and 1 La at 2.68 Å, and lies 0.5 Å off the site, and one Sb atom has moved 0.8 Å away from the defect's site. Stiff modes rule the phonons' mean energy, so a Huang–Rhys factor made from it would be a lower bound. The electron is taken from its band's edge, though by this method it first traps itself in this crystal, by 0.45 eV, which would lower the zero-phonon line by as much. In our tests in GaN, this method's emission peaks were 0.15 to 0.9 eV too low.", "At a charge of −2, but for the move of the conduction-band bottom to HSE06's, electrons are bound hardly more deeply than in the perfect crystal, if at all, and may lie on the host. So that charge isn't counted. Whether a charge more negative than 0 is stable isn't known, since that turns on an energy that this method can't give.", "These numbers aren't settled, and are only for information. With the Fermi level at the valence-band top, the formation energy came out at 5.96 eV at a charge of −1 and 9.95 eV at −2. Counted from the valence-band top, the runs put the level (0/−2) at 4.20 eV.", "O₂ is taken as no richer than at 1000 K and 1 bar, and all else is at 0 K. With the Fermi level near enough to the valence-band top its energy is below zero, so it would form until it had pushed the Fermi level back.", "The size correction reaches 2.4 eV, so the energy at a charge of +4 is less sure. An electron that might trap itself beside it wasn't sought. Only the nearest neighbours are listed, so longer bonds may be left out. HSE06 often makes so wide a gap too narrow, by a few tenths of an eV or, in the widest, by over 2 eV, so levels may lie further from one edge or both than is given, and one just inside the true gap may be missed. The edges' error also passes into the formation energies of charged states, and of those with a shallow or localised carrier.", "With two or more holes, this defect may have a lower structure than the search found, since the atoms around it can then bond or move in more ways than were tried. So the values that this is likeliest to change aren't given, and the others are for the structures that were found."]}, "run_times": {"this_property": ["Our DFT code, r²SCAN single point, 9 runs: from 13 s (18 atoms, 50 k-points) to 1.9 min (72 atoms, 1 k-point, spin-polarised, charged cell) on 4 vCPUs (Intel Xeon), summing to 9.3 min.", "Our DFT code, HSE06 single point with band energies (18 atoms, 3×3×3 k-mesh, bands at 5 k-points): 63 s on 16 vCPUs (AMD EPYC).", "Our DFT code, r²SCAN single point with band energies (18 atoms, 80 k-points, bands at 4 k-points): 18 s on 4 vCPUs (Intel Xeon).", "Our DFT code, r²SCAN DFPT Γ-point phonons, permittivity and Born charges with their ground state (18 atoms, 50 k-points, further k-points of its own for the field's response): 37 s on 16 vCPUs (AMD EPYC).", "pydefect, finite-size charge corrections, 29 runs: 2 to 3 s each on 4 vCPUs (AMD EPYC), summing to 69 s.", "Its runs, timed or not, include those on the perfect crystal, and any on an element, but not those behind its hull of competing phases."]}}